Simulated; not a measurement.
{"title": "A matched pair for the selective deposition of Mo: Mo(CO)₆, with Hacac as the inhibitor, on Mo(110) and on SiO₂", "precursor": "Mo(CO)₆ [hexacarbonylmolybdenum]", "inhibitor": "Hacac [acetylacetone (enol)]", "co-reactant": "H₂ [hydrogen]", "series": ["Selective deposition: each precursor, after Hacac [acetylacetone (enol)], on two surfaces. The first is bare Mo(110), and the second is amorphous SiO₂ with 4.1 OH per nm²", "Selective deposition: Mo(CO)₆ [hexacarbonylmolybdenum], after each inhibitor, on two surfaces. The first is bare Mo(110), and the second is amorphous SiO₂ with 4.1 OH per nm²"], "method": "Plane-wave PAW DFT, on periodic slabs. Learned potentials quenched any glass and proposed the poses and paths, and r²SCAN+rVV10 refined the lowest, so it gives the structures, bond lengths and charges. The other functionals' energies are single points on those structures, with hybrids only where the slab has a gap. A lower pose or path may exist, and only a few sorts of first reaction were searched. On a layer those were up to three sorts at what is left of the surface, and one attack on the inhibitor.", "known_errors": "Such calculations failed our test of whether they predict a measured selectivity. A kinetic rule, which we fixed beforehand, turned their energies into a call of growth on one surface, on the other, or with no selectivity. It was right for 22 of 50 published cases (44%), where always saying “no selectivity” is right for 25. Of the 25 selective cases it got 6 and had 3 backwards, and it called 9 of the other 25 selective. Where all the functionals agreed it was right for 19 of 38. On 24 further cases it got 11, as does that same guess. This tests the slabs, the energies and that rule together, and says nothing of any one energy's accuracy. The simpler comparisons of rates that are given here weren't tested themselves, and neither they nor the methods' agreement should be read as a forecast of whether or where a film grows. Each surface is one small, ideal patch, which is taken to stay as it is. A rate is that of the most reactive site that was found, however scarce, so a face with few such sites can seem as reactive as one with many. Steps, grain boundaries, dirt, later reactions, the precursor's decomposition in the gas and the growth of nuclei are left out, so a ratio of first steps' rates isn't a film's selectivity. This method's transition states missed our check against measurements: r²SCAN+rVV10 put 18 of 19, mostly of small molecules on silicon and metals, lower against the gas than experiments do, and was off by 0.38 eV on average (76% of their mean size, or 3.7 decades in a rate at 250 °C), and rev-vdW-DF2 by 0.30 eV (59%). A second check judged r²SCAN+rVV10's mean errors by pass marks that we fixed beforehand. Its measurements are mostly of small molecules, and its desorptions mostly of weakly bound ones, near 200 K. The 55 free-energy barriers to desorption from metals were 22% off, mostly too high, which passes, but is no better than guessing one value for all (rev-vdW-DF2 was 30% off, mostly too low, and misses). Without Au and Ag r²SCAN+rVV10's error is 32%, which would miss. The 31 on bare oxides and graphite were 18% off, which passes (rev-vdW-DF2 was 29% off, and misses). The 20 prefactors of desorption were 1.5 decades off, mostly too high, which only just passes, but is no better than guessing one value for all. The 16 free-energy barriers to a first reaction on metals were 26% off, mostly too low, which misses (rev-vdW-DF2 was 26% off, mostly too low, and misses). The 14 free-energy barriers to a layer's decomposition on metals were 51% off, mostly too high, which misses, and is no better than guessing one value for all (rev-vdW-DF2 was 50% off, and misses). The worst was four times too high, in a perfect layer that left its fragments no free site, and 3 more layers gave no value. The 10 chances that a precursor reacts at a collision were 4.2 decades off, too high in 8, which misses, and is no better than guessing one value for all (rev-vdW-DF2 was 4.0 decades off, too high in 8, and misses). About half of those references are our estimates from the dose that saturates a face, whereas the calculation is for its best site. The 12 chances that H₂ or CH₄ reacts at a collision with a metal were 1.6 decades off, too high in 12, which passes (rev-vdW-DF2 was 1.0 decades off, too high in 10, and passes). The 43 full layers' densities were 27% off, which misses. On metals the outcome was right for 42 of 43 molecules that react on heating, and 18 of 27 that leave whole, which misses. Another 5 of its slowest cases hadn't ended. No rate was checked for a precursor of Mo, Ru or Hf, on a native oxide, or for any precursor on a layer. The SiO₂ slab isn't in its lowest form. The values here count from the slab as it was prepared, unless they say otherwise.", "definitions": "Energies are electronic ones, in eV, with no zero-point term. A binding energy, a top and a reaction energy count from the surface and the molecule apart, and are negative where they lie lower. A reaction's top is its highest saddle, or what stands in for one, and its products may lie higher still. Its barrier is that top above the whole molecule's bound state, as it's given. No barrier was searched between that state and the gas or a path's start, so the desorption barrier is taken as the binding's size. A reaction's values are those of the site where its path was followed, and its product may lie lower at another. A table of the fastest reaction's rates takes each method's own fastest at each temperature. But on a layer each reaction's way in from the gas was followed too, and gives the top where it's the harder step. A layer's loss counts from the intact layer, with any co-reactant apart. It's that of one of the better-held molecules, so a weaker one may go sooner, and the last ones later. A method that has no value for it is given r²SCAN+rVV10's in the fates. Those and the uptakes are a freshly dosed layer's, before any co-reactant. A star marks what is bound to the surface, and ·H a molecule or ligand that has taken up a hydrogen.", "rates": {"about": "Rates are by transition-state theory, from each named method's energies on r²SCAN+rVV10's structures, with a value for each temperature. The spread is the range of the methods' logarithms. rev-vdW-DF2 and optB88-vdW are close kin, so their agreement shows little. Gases are ideal, with their translation, rigid rotation, symmetry number and spin. Calculated vibrations are r²SCAN+rVV10's harmonic ones, of the whole molecule and of the surface's light atoms that it engages. A small imaginary one counts as real, and any under 50 cm⁻¹ is raised to that. Estimated vibrations come from a rule of ours, which turns a gas's rigid motions into soft vibrations and is fitted to calculated ones, so their prefactors are only typical ones. On 919 calculated states, most of them outside that fit, it misses the free energy's thermal part by 12% on average (about 13-fold in a rate at 280 °C), and by far more with bulky ligands, so it's shifted to match a like calculated state where there is one. For a bulky precursor that is bonded or reacting on an insulator's layer, that shift instead comes from fits of ours to how tightly its structure is held, made on about 4,000 calculated states. With each face left out in turn, they miss those states' thermal part by 5% on average (about threefold in a rate at 250 °C). They're less sure in the most crowded states, and at a top that is no saddle. On a conductor's layer the same fits are used, and are less sure, since they were made on insulators. They're corrected there by half of their mean miss on the clean face, for that precursor or else for others. Every site is taken to cover 0.2 nm², to match the calculated one, to ignore its neighbours and to trap each molecule that strikes it while it's empty. Desorption follows from that by detailed balance. “At once” marks a constant over kT/h, about 10¹³ s⁻¹, where this theory fails and no spread is given. A reaction's rate is how fast an unreacted site is converted for good, if that were its only reaction. A product can fall back until its by-product leaves, or until a further step uses it up, which is assumed to take a second. Only the time that a site spends unreacted is counted, so a rate can exceed that step's. A layer's group that leaves as a molecule counts as lost only once it's in the gas. An H atom that splits off an arriving molecule on a metal is assumed not to return. The rate includes the wait for a molecule, so it can't exceed the collisions, and methods that all reach that limit may still differ on the barrier. Tunnelling, other conformers and a weakly bound molecule's free gliding are left out, so the spread isn't the whole error. These are single steps on an ideal face, and not rates of growth.", "celsius": [150, 250, 350], "pressures_Pa": {"precursor": 10, "inhibitor": 100, "co-reactant": 100}}, "surfaces": {"Mo(110)": {"is": "bare Mo(110)", "work_function_eV": {"r²SCAN+rVV10": 4.74}}, "SiO₂": {"is": "amorphous SiO₂ with 4.1 OH per nm²", "note": "This is one patch of 1.5 nm² of one glass, whose sites differ from each other and from other patches'. It has strained small rings, and hollows about 5 Å deep.", "slab's_band_edges_from_the_vacuum_eV": {"r²SCAN+rVV10": {"highest_filled": -8.15, "lowest_empty": -1.93}, "HSE06-D3(BJ)": {"highest_filled": -9.09, "lowest_empty": -1.75}}}}, "precursor_on_the_clean_surfaces": {"Mo(110)": {"cell": "1.12 nm², 64 atoms before the gas, 3×3 k-points and 540 eV", "doubts": ["Some of these results are doubtful; see the notes after them."], "whole_molecule": {"held_by": "9 bonds between its C and the face's Mo, 4 bonds between its Mo and the face's Mo and 5 bonds between its O and the face's Mo", "shortest_distances_Å": {"its C to the face's Mo": 2.02, "its Mo to the face's Mo": 2.69, "its O to the face's Mo": 2.12}, "its_most_stretched_bond": "Mo–C, by 22%", "bader_charge_of_the_bound_molecule_e": -3.18, "binding_energy_eV": {"r²SCAN+rVV10": -5.35, "rev-vdW-DF2": -4.77, "optB88-vdW": -4.51, "spread": "0.84 eV (16%)"}, "vibrations": "calculated", "desorption": {"log10_prefactor_per_second_at_250_C": 20.0, "log10_rate_constant_per_second": {"r²SCAN+rVV10": [-44.3, -32.0, -23.7], "rev-vdW-DF2": [-37.4, -26.4, -19.0], "optB88-vdW": [-34.3, -23.9, -16.9], "spread": [10.0, 8.1, 6.8]}}}, "fastest_reaction_by_r²SCAN+rVV10_at_250_C": {"equation": "Mo(CO)₆ → Mo(CO)₅* + CO*", "doubts": ["Some of these results are doubtful; see the notes after them."], "sort": "scission of its Mo–CO bond", "lengths_at_its_top_Å": {"Mo–C, parting": 2.7}, "bader_charge_of_the_gas's_atoms_at_its_end_e": -3.06, "reaction_energy_eV": {"r²SCAN+rVV10": -5.92, "rev-vdW-DF2": -5.3, "optB88-vdW": -5.03, "spread": "0.89 eV (15%)"}, "vibrations": "calculated", "log10_prefactor_per_second_at_250_C": 12.5, "notes_on_the_results": {"doubts": ["One of its bonds parts where no saddle was located, so its saddle is that of another stage.", "Its reaction energy is that of a lower form of the product, to which no way was calculated."]}}, "notes_on_the_results": {"doubts": ["The bound molecule has a bond far longer than in the gas (Mo–C, by 22%), so it's only loosely called whole."]}}, "SiO₂": {"whole_molecule": {"held_by": "2 hydrogen bonds between its O and the face's H", "shortest_distances_Å": {"its O to the face's H": 1.9}, "bader_charge_of_the_bound_molecule_e": 0.0, "binding_energy_eV": {"r²SCAN+rVV10": -0.76, "rev-vdW-DF2": -0.64, "optB88-vdW": -0.95, "HSE06-D3(BJ)": -0.89, "ωB97M-V": -0.78, "spread": "0.31 eV (41%)"}, "vibrations": "calculated", "desorption": {"log10_prefactor_per_second_at_250_C": 17.6, "log10_rate_constant_per_second": {"r²SCAN+rVV10": [9.9, 11.4, 12.3], "rev-vdW-DF2": [11.3, 12.5, "at once"], "optB88-vdW": [7.5, 9.5, 10.8], "HSE06-D3(BJ)": [8.3, 10.1, 11.3], "ωB97M-V": [9.6, 11.1, 12.2], "spread": [3.8, 3.0, null]}}}, "fastest_reaction_by_r²SCAN+rVV10_at_250_C": {"equation": "Mo(CO)₆ → Mo(CO)₅* + CO", "sort": "loss of its CO to the gas", "lengths_at_its_top_Å": {"Mo–C, parting": 3.02, "Mo–O, forming": 2.88}, "reaction_energy_with_the_by_product_in_the_gas_eV": {"r²SCAN+rVV10": 0.25, "rev-vdW-DF2": 0.41, "optB88-vdW": 0.06, "HSE06-D3(BJ)": 0.16, "ωB97M-V": 0.05, "spread": "0.36 eV (144%)"}, "desorption_barrier_of_the_by_product_eV": {"r²SCAN+rVV10": 0.11, "rev-vdW-DF2": 0.09, "optB88-vdW": 0.14, "HSE06-D3(BJ)": 0.12, "ωB97M-V": 0.11, "spread": "0.05 eV (45%)"}, "vibrations": "calculated", "log10_prefactor_per_second_at_250_C": 13.3}}}, "inhibitor_on_the_clean_surfaces": {"Mo(110)": {"cell": "1.12 nm², 64 atoms before the gas, 3×3 k-points and 540 eV", "whole_molecule": {"held_by": "2 bonds between its O and the face's Mo and 6 bonds between its C and the face's Mo", "shortest_distances_Å": {"its O to the face's Mo": 2.04, "its C to the face's Mo": 2.22}, "its_most_stretched_bond": "C–O, by 10%", "bader_charge_of_the_bound_molecule_e": -1.25, "binding_energy_eV": {"r²SCAN+rVV10": -2.92, "rev-vdW-DF2": -2.55, "optB88-vdW": -2.43, "spread": "0.49 eV (17%)"}, "vibrations": "calculated", "desorption": {"log10_prefactor_per_second_at_250_C": 20.3, "log10_rate_constant_per_second": {"r²SCAN+rVV10": [-14.8, -8.1, -3.6], "rev-vdW-DF2": [-10.4, -4.5, -0.5], "optB88-vdW": [-9.0, -3.3, 0.4], "spread": [5.8, 4.8, 4.0]}}}, "fastest_reaction_by_r²SCAN+rVV10_at_250_C": {"equation": "Hacac → C₅H₇O₂* + H*, by C–H scission", "doubts": ["Some of these results are doubtful; see the notes after them."], "sort": "scission of one of its C–H bonds", "lengths_at_its_top_Å": {"C–H, parting": 1.49}, "bader_charge_of_the_gas's_atoms_at_its_end_e": -1.76, "vibrations": "calculated", "log10_prefactor_per_second_at_250_C": 13.2, "notes_on_the_results": {"doubts": ["Its reaction energy is that of a lower form of the product, to which no way was calculated."]}}, "other_reactions": [{"equation": "Hacac → acac* + H*, by O–H scission"}]}, "SiO₂": {"whole_molecule": {"held_by": "1 hydrogen bond between its O and the face's H", "shortest_distances_Å": {"its O to the face's H": 1.67}, "bader_charge_of_the_bound_molecule_e": 0.05, "binding_energy_eV": {"r²SCAN+rVV10": -1.15, "rev-vdW-DF2": -1.07, "optB88-vdW": -1.32, "HSE06-D3(BJ)": -1.18, "ωB97M-V": -1.15, "spread": "0.25 eV (22%)"}, "vibrations": "calculated", "desorption": {"log10_prefactor_per_second_at_250_C": 18.1, "log10_rate_constant_per_second": {"r²SCAN+rVV10": [5.5, 7.9, 9.5], "rev-vdW-DF2": [6.5, 8.7, 10.2], "optB88-vdW": [3.5, 6.3, 8.2], "HSE06-D3(BJ)": [5.1, 7.6, 9.3], "ωB97M-V": [5.5, 7.9, 9.6], "spread": [3.0, 2.4, 2.0]}}}, "fastest_reaction_by_r²SCAN+rVV10_at_250_C": {"equation": "OH* + Hacac → acac* + H₂O", "doubts": ["Some of these results are doubtful; see the notes after them."], "sort": "condensation of its O–H with the face's O–H group", "lengths_at_its_top_Å": {"O–H, parting": 1.37, "Si–O, parting": 1.82, "H–O, forming": 1.07, "Si–O, forming": 1.77}, "desorption_barrier_of_the_by_product_eV": {"r²SCAN+rVV10": 0.53, "rev-vdW-DF2": 0.36, "optB88-vdW": 0.45, "HSE06-D3(BJ)": 0.33, "ωB97M-V": 0.49, "spread": "0.20 eV (38%)"}, "vibrations": "calculated", "log10_prefactor_per_second_at_250_C": 11.8, "notes_on_the_results": {"doubts": ["A stretch of its way has no located saddle, and a higher one may lie there."]}}, "other_reactions": [{"equation": "Hacac → acac* + H*, by O–H scission, opening one of the face's Si–O bonds", "notes_on_the_results": {"doubts": ["At 250 °C its product mostly falls back."]}}]}}, "inhibitor_layers": {"Mo(110)": {"form": "a layer of C₅H₇O₂ from Hacac, held by C–Mo and O–Mo bonds (Hacac → C₅H₇O₂* + ½ H₂)", "height_Å": 4.3, "bonds_to_the_face": {"C–Mo": {"for_each_molecule": 4.0, "mean_Å": 2.37}, "O–Mo": {"for_each_molecule": 4.6, "mean_Å": 2.19}}, "share_of_the_face_hidden_from_above": 0.97, "widest_opening_from_above_Å": 0.9, "widest_opening_with_one_missing_Å": 2.8, "energy_of_adding_the_first_eV": {"r²SCAN+rVV10": -3.29, "rev-vdW-DF2": -3.01, "optB88-vdW": -2.99, "spread": "0.30 eV (9%)"}, "loss_by_H₂": {"equation": "C₅H₇O₂* + H₂ → Hacac + H*", "doubts": ["Some of these results are doubtful; see the notes after them."], "reaction_energy_with_the_by_product_in_the_gas_eV": {"r²SCAN+rVV10": 1.3, "rev-vdW-DF2": 1.06, "optB88-vdW": 1.21, "spread": "0.24 eV (18%)"}, "vibrations": "calculated", "log10_rate_per_molecule_per_second": {"r²SCAN+rVV10": [-5.8, -3.1, -1.9], "rev-vdW-DF2": [-5.5, -3.8, -2.6], "optB88-vdW": [-6.2, -4.4, -3.1], "spread": [0.7, 1.3, 1.2]}, "notes_on_the_results": {"doubts": ["The layer is crowded, in that its weakest molecule gains 2.1 eV less than a lone one in r²SCAN+rVV10. Any one molecule's loss can relieve that, so a fast loss may only thin the layer."]}}}, "SiO₂": {"doubts": ["Some of these results are doubtful; see the notes after them."], "molecules_in_the_cell": 1, "molecules_per_nm2": 0.7, "height_Å": 4.3, "bonds_to_the_face": {"O–Si": {"for_each_molecule": 2.0, "mean_Å": 1.82}}, "hydrogen_bonds": {"the face's O–H to its O": {"for_each_molecule": 1.0, "mean_Å": 1.97}}, "share_of_the_face_hidden_from_above": 0.24, "widest_opening_from_above_Å": 8.0, "face's_protons_left_in_the_cell": {"O–H": 7}, "energy_of_adding_the_first_eV": {"r²SCAN+rVV10": -1.19, "rev-vdW-DF2": -1.0, "optB88-vdW": -1.19, "HSE06-D3(BJ)": -1.16, "ωB97M-V": -1.25, "spread": "0.25 eV (21%)"}, "notes_on_the_results": {"doubts": ["By r²SCAN+rVV10 this form wouldn't be taken up in 100 s at 100 Pa and then stay for a second, between 100 and 300 °C, so the layer may not form.", "The layer that we call full hides 24% of the face, not counting the face's own groups, and has an opening 8.0 Å wide. One more molecule can be added, and only our criterion on its energy stops the layer there."]}}}, "precursor_on_a_full_layer": {"Mo(110)": {"cell": "1.54 nm², with 158 atoms in the slab and its layer, 2×2 k-points and a cutoff of 540 eV", "whole_molecule": {"held_by": "no bond or hydrogen bond, going by distances", "shortest_distances_Å": {"its C to an inhibitor's H": 2.71}, "height_of_its_Mo_above_the_undisturbed_layer's_highest_heavy_atom_Å": 3.4, "bader_charge_of_the_bound_molecule_e": -0.04, "binding_energy_eV": {"r²SCAN+rVV10": -0.47, "rev-vdW-DF2": -0.38, "optB88-vdW": -0.57, "spread": "0.19 eV (40%)"}, "vibrations": "estimated", "desorption": {"log10_prefactor_per_second_at_250_C": 16.4, "log10_rate_constant_per_second": {"r²SCAN+rVV10": [12.2, 13.0, "at once"], "rev-vdW-DF2": ["at once", "at once", "at once"], "optB88-vdW": [10.9, 12.0, 12.7]}}}, "other_reactions": [{"equation": "[C₅H₇O₂]* + Mo(CO)₆ → [C₅H₇O₂]Mo(CO)₅* + CO, where the inhibitor's group is in square brackets", "doubts": ["Some of these results are doubtful; see the notes after them."], "r²SCAN+rVV10": {"reaction_energy_with_the_by_product_in_the_gas_eV": 1.19}, "notes_on_the_results": {"doubts": ["Its saddle wasn't followed down to the reactants and the products."]}}]}, "SiO₂": "It wasn't calculated, since this layer isn't shown to stay at any of these temperatures, by any of the methods."}, "precursor_on_a_layer_with_one_molecule_missing": {"SiO₂": "It wasn't calculated, since this layer isn't shown to stay at any of these temperatures, by any of the methods."}, "run_times": {"about": "Measured hours of all the calculations that this pair draws on, most of which other records share. A card is a GPU.", "programs": ["dft", "dft", "PET-MAD-S 1.6.0", "simple-dftd3 1.7"], "r²SCAN+rVV10": {"core_hours": 1011.68}, "rev-vdW-DF2": {"core_hours": 140.42}, "optB88-vdW": {"core_hours": 141.86}, "HSE06-D3(BJ)": {"core_hours": 0.16, "card_hours": 0.08}, "ωB97M-V": {"core_hours": 0.44, "card_hours": 0.17}, "searches, and other runs": {"core_hours": 450.14, "card_hours": 0.23}}}